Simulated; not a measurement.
{"formula": "Ra2CeIrO6", "space_group": "Fm-3m", "property": "relaxed structure and formation energy", "method": {"name": "r²SCAN", "program": "Our DFT code, and our DFT code for spin–orbit coupling, in r²SCAN's locally collinear form", "known_error": "On oxides and halides in our tests, it missed measured formation enthalpies by 0.07 eV per atom and volumes by 1% on average."}, "notes": ["A learned potential took the relaxation's first steps, and DFT finished it. No distortion of lower symmetry was looked for, except any that an order of spins or orbitals brings, so the crystal may be unstable against one.", "The values with spin–orbit coupling rest on a further run, with no atom moved and the spins started along c. All the others leave it out. In our tests on six compounds, our DFT code and VASP differed by 0.01 eV per atom on average in the coupling's effect on the formation energy.", "The hull is built from a list of measured and predicted phases of these elements, in the same method. Most of those were relaxed by a learned potential and then loosely by DFT, which in a few left the potential's cell as it was.", "In our tests the cohesive energies of 22 transition metals missed by 0.4 eV per atom on average, and a compound carries its elements' errors in proportion.", "The states at the Fermi level are averaged over about 0.1 eV.", "The formation energy is relative to bcc Ra, fcc Ce, fcc Ir and O₂ molecules.", "Our list of phases has no other structure of this formula, so none was compared.", "Nearly all the compounds of Ra from which the hull is built are copies of like elements' compounds, so a missing competing phase is likelier than usual.", "r²SCAN leaves the 4f electron of trivalent Ce at the Fermi level, which can make an insulator a metal. A partly filled 4f shell has several states in r²SCAN, and a calculation can end in one that is up to 0.1 eV per atom above the lowest.", "Radium has no stable isotope, so this crystal is radioactive.", "Without a U, r²SCAN can turn an insulating oxide or halide with moments into a metal.", "The magnetic orders were compared without spin–orbit coupling, which is strong on Ir, and can change which is lowest.", "r²SCAN can give a metal moments that are too large, or that the real one lacks, and can choose the wrong order."], "caution": "Some of these results are doubtful; see the notes after them.", "values": {"formation_energy_eV_per_atom": -2.607, "energy_above_hull_meV_per_atom": 0, "cohesive_energy_eV_per_atom": 5.71, "band_gap_eV": 0.0, "states_at_fermi_level_per_eV_per_atom": 0.41, "unenhanced_sommerfeld_coefficient_mJ_per_K2_per_mol_of_atoms": 0.96, "density_g_per_cm3": 9.48, "volume_Å3_per_atom": 15.43, "magnetic_order": "ferromagnetic", "kind_of_order_is_decided_in_this_method": true, "net_moment_μB_per_formula_unit": 1.0, "formation_energy_with_spin_orbit_eV_per_atom": -2.627, "band_gap_with_spin_orbit_eV": 0.0, "states_at_fermi_level_with_spin_orbit_per_eV_per_atom": 0.18, "dimensions_of_bonding": 3, "is_polar": false, "nearest_neighbours_Å": {"Ir–O": 2.01, "Ce–O": 2.24, "Ra–O": 3.01}, "neighbours": {"Ra": "12 O at 3.01 Å [RaO₁₂ cuboctahedron]", "Ce": "6 O at 2.24 Å [CeO₆ octahedron]", "Ir": "6 O at 2.01 Å [IrO₆ octahedron]", "O": "1 Ir at 2.01 Å, 1 Ce at 2.24 Å and 4 Ra at 3.01 Å"}, "shortest_distances_of_other_pairs_Å": {"Ra–Ce": 3.69, "Ra–Ir": 3.69}, "lowest_mixture_of_other_formulas": [{"formula": "Ra4CeIr3O12", "space_group": "R-3m", "share_of_atoms": 0.667, "formation_energy_eV_per_atom": -2.22, "structure_is_by_analogy": true}, {"formula": "RaCeO3", "space_group": "Imma", "share_of_atoms": 0.333, "formation_energy_eV_per_atom": -3.37, "structure_is_by_analogy": true}], "energy_above_that_mixture_meV_per_atom": -4}, "structure": {"cell": {"a": 8.514}, "sites": [["Ra", "8c", 0.25, 0.25, 0.25], ["Ce", "4a", 0, 0, 0], ["Ir", "4b", 0.5, 0.5, 0.5], ["O", "24e", 0.2635, 0, 0]], "relaxed_in": "r²SCAN", "before_relaxation": {"source": "a guess, made by putting other elements into another crystal's structure, with its cell estimated from like compounds, by learned potentials and a fit to DFT's volumes", "space_group": "Fm-3m", "cell": {"a": 8.511}, "sites": [["Ra", "8c", 0.25, 0.25, 0.25], ["Ce", "4a", 0, 0, 0], ["Ir", "4b", 0.5, 0.5, 0.5], ["O", "24e", 0.2625, 0, 0]]}}, "notes_on_the_results": {"notes": ["Through its 12 O, Ra shares faces with 6 Ra, 4 Ce and 4 Ir, and corners with 12 Ra. Through its 6 O, Ce shares faces with 8 Ra, and corners with 6 Ir. Through its 6 O, Ir shares faces with 8 Ra, and corners with 6 Ce.", "The relaxed crystal is itself among the listed phases, one built by analogy with a form of Ba₂PrIrO₆.", "The Ir ions lie on a symmetry axis and, by a rough count from the net moment, may have their d level partly filled. Uniform strains that split it led to no clearly lower state, but no run started from a Jahn–Teller distortion that alternates from ion to ion. So r²SCAN could have missed a gap that needs such a distortion, or an order of the orbitals or charges.", "Spin–orbit coupling takes its largest spin moment from 0.48 to 0.09 μB.", "The run with the coupling was started afresh, and also from larger moments. The starts ended within 0.1 meV per atom of each other, and the first is given.", "With spin–orbit coupling, Ir's spin density can point many ways within each atom, and r²SCAN has no unique form for that. The run with it takes the locally collinear form, which follows the spin's direction at each point. The gap and Ir's spin can depend strongly on that choice, and on the code. The projected form, which is our DFT code's default and takes only the spin along one axis, tends to give narrower gaps, and the multicollinear form wider ones. None is known to be the most accurate. We haven't tested this form's energies or densities of states against another code."]}, "run_times": {"relaxation_and_ground_state": ["The learned potential PET-MAD, first guess at the structure, which DFT may not use (10 atoms): 9 s on 4 vCPUs (AMD EPYC).", "Our DFT code, r²SCAN single point, 11 runs: from 19 s (10 atoms, 6×6×6 k-mesh, light settings) to 4.7 min (20 atoms, 108 k-points, spin-polarised, light settings) on 4 vCPUs (Intel Xeon), summing to 10 min.", "Our DFT code, r²SCAN single point, 3 runs (spin-polarised): from 32 s (20 atoms, 108 k-points, light settings) to 72 s (20 atoms, 256 k-points) on 16 vCPUs, summing to 2.9 min.", "Our DFT code, r²SCAN relaxation (10 atoms, 6×6×6 k-mesh, spin-polarised, 6 steps): 44 s on 16 vCPUs (Intel Xeon).", "Our DFT code, r²SCAN single point with band energies (10 atoms, 8×8×8 k-mesh, bands at 68 k-points, spin-polarised): 12 s on 16 vCPUs (AMD EPYC).", "Our DFT code, r²SCAN single point with band energies (10 atoms, 8×8×8 k-mesh, bands at 22 k-points, spin-polarised): 81 s on 4 vCPUs (Intel Xeon).", "Our DFT code, r²SCAN single point (10 atoms, 5×5×5 k-mesh, with the density of states on a finer mesh, spin-polarised): 57 s on 4 vCPUs (Intel Xeon).", "Our DFT code, r²SCAN+SOC single point, 2 runs (10 atoms, 5×5×5 k-mesh, with the density of states on a finer mesh): 2.4 to 3.0 min each on 4 vCPUs (Intel Xeon).", "Together these used 2.2 vCPU-hours."]}}